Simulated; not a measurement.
{"formula": "SrPd5Sb2", "space_group": "Immm", "property": "Mössbauer parameters", "of": {"nucleus": "121Sb"}, "method": {"name": "r²SCAN", "program": "dft", "known_error": "In our tests its isomer shifts missed 16 measured ones by 0.5 mm/s on average, and its quadrupole couplings missed 83 measured ones of various elements, three of them Sb's, by 10% in the median."}, "notes": ["The parameters are for atoms at rest. Velocities are for the γ ray of 37.13 keV. The coupling is eQVzz, for the ground level's tabulated quadrupole moment Q of −543 mb (Stone, IAEA, INDC(NDS)-0833, 2021).", "The isomer shift is against InSb, from the density at the nucleus by a straight line that is fitted to the measured shifts of 16 sites. In our tests that line put InSb itself at +0.47 mm/s, and not at zero. How well it ranks similar crystals hasn't been tested.", "Spin–orbit coupling is left out, which can move the gradients at and beside Sb. In our tests it moved some heavy elements' by next to nothing, and Bi's in Bi₂Se₃ by over half.", "Where the asymmetry is near 1, the signs and Vzz's axis say little."], "structure": {"cell": {"a": 4.182, "b": 7.343, "c": 10.516}, "sites": [["Sr", "2a", 0, 0, 0], ["Pd", "2d", 0.5, 0, 0.5], ["Pd", "8l", 0, 0.1885, 0.3611], ["Sb", "4j", 0.5, 0, 0.2548]], "relaxed_in": "r²SCAN", "starting_structure": "a calculated one from the Alexandria database"}, "values": {"sites": {"Sb": {"isomer_shift_mm_per_s": 1.58, "quadrupole_coupling_mm_per_s": -6.8, "Vzz_1e21_V_per_m2": 15.5, "asymmetry": 0.84, "Vzz_axis": "along a"}}}, "ground_state": {"method": "r²SCAN", "program": "dft", "energy_above_hull_meV_per_atom": 67, "magnetic_order": "none"}, "notes_on_the_results": {"notes": ["By Löwdin's projections, Sb's valence shell holds 1.51 s and 3.42 p electrons, of which the p orbital along the axis of Vzz holds 1.07 electrons, and the two across it 1.18 each on average. These counts move charge from anions to cations, so they compare only between sites with like neighbours, and to about 0.03 electron. In our tests an imbalance of under 0.2 electron followed the gradient poorly. In a few test crystals an s electron was worth about −19 mm/s of shift, and a p electron +1."]}, "run_times": {"this_property": ["r²SCAN single point with electric field gradients, 2 runs (8 atoms): 12 s (1,215 k-points) and 19 s (2,400 k-points) on 16 vCPUs (AMD EPYC).", "r²SCAN single point (8 atoms, 540 k-points): 35 s on 4 vCPUs (AMD EPYC).", "Together these used 11 vCPU-minutes."]}}